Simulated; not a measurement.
{"material": "amorphous Ta₅₇Ti₃₀Al₈La₅ oxide", "family": "amorphous high-κ oxides", "design": {"base": "Ta", "second": "Ti", "second_percent": 30, "third": "Al", "third_percent": 8, "fourth": "La", "fourth_percent": 5, "nitrogen": 0}, "nominal_atomic_percent": {"Al": 2.48, "La": 1.55, "O": 68.94, "Ta": 17.7, "Ti": 9.32}, "method": "One cell of this glass, which learned potentials quenched from the melt and DFT then relaxed. One cell's values scatter about the glass's. Springs kept the hot anions from pairing. So fast a quench leaves more disorder than a real glass has, and the composition may really crystallise or unmix. VASP then calculated the cells in r²SCAN+rVV10 at one k-point, without spin. A cell counts as relaxed if no force is over 0.15 eV/Å. A learned potential proposes how the ions follow a strain or a field, and directions in which it slides are pinned. That can leave one cell's modulus a fifth too high. The moduli are Voigt's averages, an upper bound. Neighbours are counted within 1.32 times the cation's usual distance to its three nearest anions, and their means are over the cations. The mean bond length averages each kind of bond's median. The formation energy is from the elements' crystals and molecules, whose runs had their own cutoff and k-meshes, with no correction. The electrons' responses are plain r²SCAN's. The spectrum is of independent electrons on a finer mesh, with the empty bands raised by HSE06's shift. Tauc's line is fitted where α is 30,000 to 200,000 per cm, and no gap is given where it ends well below the cells' lowest transitions. The index is at 633 nm, from ε∞ in a finite field, with that spectrum's dispersion.", "check_against_measurements": {"summary": "Against measurements on dense films and bulk glasses of oxides and oxynitrides, this method's mean error, and its root-mean-square error in a change, were: density 1% low and 5% (45 cases); Young's modulus 18% low and 21% (29 cases); index 1% high and 3% (34 cases); dielectric constant κ 3% low and 37% (76 cases); Tauc gap 13% low and 23% (31 cases, and 1 with no value). Over amorphous materials of all sorts, they were 1% high and 2% for 50 bond lengths, and 1% high and 13% for 53 coordination numbers. No formation energy or thermal conductivity was compared.", "properties": {"density": {"bar": "met", "least_change_taken_as_resolved": "12%"}, "Young's modulus": {"bar": "missed, with an error in a change of 21% (23% among films), against a bar of 11% and 64% for predicting no change", "least_change_taken_as_resolved": "26%"}, "refractive index": {"bar": "missed, with an error in a change of 4.1% among films, against a bar of 3.5% and 19% for predicting no change", "least_change_taken_as_resolved": "7%"}, "dielectric constant κ": {"bar": "missed, with an error in a change of 37% (45% among films), against a bar of 15% and 90% for predicting no change", "least_change_taken_as_resolved": "57%"}, "Tauc gap": {"bar": "missed, with an error in a change of 23%, against a bar of 9% and 39% for predicting no change", "least_change_taken_as_resolved": "26%"}, "mean bond length": {"bar": "missed, with an error in a change of 2.7% among films, against a bar of 2% and 22% for predicting no change", "least_change_taken_as_resolved": "4%"}, "mean coordination number": {"bar": "missed, with an error in a change of 13% (15% among films), against a bar of 10% and 69% for predicting no change", "least_change_taken_as_resolved": "17%"}}}, "atoms_in_the_cell": {"Al": 3, "La": 1, "O": 71, "Ta": 18, "Ti": 10}, "density_g_per_cm3": 6.169, "youngs_modulus_gpa": 79.389, "mean_coordination": 5.375, "mean_bond_length_angstrom": 1.949, "formation_energy_ev_per_atom": -3.122, "static_dielectric_constant": 18.331, "refractive_index": 2.111, "tauc_gap_ev": 4.371, "bulk_modulus_gpa": 62.388, "shear_modulus_gpa": 30.821, "electronic_dielectric_constant": 4.264, "hse06_gap_between_levels_at_gamma_ev": 4.183, "failures": [], "structure_from_the_learned_potential": {"cubic_cell_side_angstrom": 11.122, "positions_angstrom": {"Al": [[10.123, 2.506, 3.841], [6.204, 5.509, 6.017], [1.61, 6.26, 0.107]], "La": [[1.563, 8.005, 8.324]], "O": [[8.329, 4.741, 2.49], [5.489, 5.984, 4.415], [1.022, 7.427, 3.625], [6.939, 9.734, 10.813], [10.252, 0.895, 6.938], [5.341, 7.656, 0.254], [9.7, 8.494, 2.256], [8.348, 0.577, 9.472], [9.007, 6.28, 9.113], [3.098, 5.986, 10.363], [6.838, 8.036, 8.552], [8.058, 10.225, 7.218], [0.73, 3.778, 9.971], [0.837, 4.361, 4.889], [3.948, 1.785, 10.916], [5.875, 5.718, 9.599], [1.451, 4.878, 1.251], [10.721, 6.32, 1.803], [9.002, 0.166, 4.824], [8.672, 1.968, 2.873], [1.585, 10.705, 10.886], [10.635, 9.305, 4.895], [10.783, 3.711, 2.623], [5.04, 6.052, 7.181], [5.334, 10.043, 7.234], [7.163, 4.197, 0.228], [4.161, 10.253, 0.742], [2.632, 5.447, 3.407], [9.233, 3.449, 8.398], [0.342, 1.404, 3.741], [10.002, 2.066, 0.508], [3.318, 3.409, 5.998], [9.768, 4.404, 0.084], [7.814, 6.846, 0.886], [7.395, 1.762, 0.694], [9.543, 8.011, 6.747], [6.785, 9.93, 4.537], [1.505, 7.885, 0.796], [2.476, 5.43, 7.713], [6.332, 1.46, 4.517], [6.792, 7.412, 6.134], [9.771, 10.583, 0.458], [7.701, 7.388, 3.696], [3.908, 7.748, 8.544], [11.03, 1.018, 9.294], [7.067, 10.617, 2.005], [5.001, 5.268, 1.52], [2.727, 1.097, 8.629], [2.524, 9.723, 4.561], [1.055, 10.267, 2.483], [7.778, 1.748, 7.244], [0.436, 6.429, 9.901], [1.108, 7.285, 6.281], [1.46, 0.606, 5.814], [11.092, 5.058, 7.505], [4.604, 3.248, 3.675], [0.061, 9.933, 7.692], [3.819, 0.724, 5.073], [3.048, 0.989, 2.572], [5.27, 8.465, 2.768], [9.271, 3.172, 5.255], [10.113, 6.128, 4.199], [1.035, 2.576, 7.392], [2.555, 10.039, 7.383], [5.756, 0.655, 9.374], [6.318, 3.722, 5.877], [5.171, 1.585, 7.184], [7.869, 5.367, 6.838], [1.303, 1.842, 0.76], [4.267, 3.652, 8.9], [4.538, 8.436, 5.603]], "Ta": [[8.523, 3.3, 1.186], [6.293, 5.896, 0.244], [1.594, 4.114, 6.61], [7.566, 0.474, 3.688], [1.851, 0.297, 3.907], [1.18, 0.514, 7.617], [8.901, 6.603, 2.469], [8.013, 0.074, 0.147], [4.397, 4.981, 3.255], [9.689, 10.214, 6.36], [8.17, 7.096, 7.666], [0.654, 5.321, 3.186], [4.054, 5.521, 8.816], [10.47, 4.968, 9.24], [0.444, 8.505, 2.202], [6.144, 8.238, 4.429], [5.659, 9.259, 1.066], [2.907, 0.633, 0.722]], "Ti": [[0.037, 0.594, 11.055], [10.891, 7.547, 5.248], [3.634, 10.144, 5.935], [9.368, 1.637, 8.391], [5.292, 8.116, 7.466], [4.74, 2.327, 5.458], [4.313, 1.828, 8.997], [0.354, 3.475, 0.572], [6.494, 0.3, 7.795], [8.093, 3.437, 6.519]]}}, "structure_relaxed_by_dft": {"cubic_cell_side_angstrom": 11.108, "positions_angstrom": {"Al": [[10.142, 2.583, 3.875], [6.2, 5.523, 6.006], [1.608, 6.249, 0.08]], "La": [[1.516, 7.933, 8.26]], "O": [[8.274, 4.769, 2.54], [5.484, 5.992, 4.407], [0.97, 7.443, 3.555], [7.135, 9.748, 10.819], [10.252, 0.873, 6.951], [5.269, 7.696, 0.078], [9.595, 8.507, 2.289], [8.44, 0.617, 9.565], [8.979, 6.276, 9.123], [3.09, 5.916, 10.348], [6.773, 8.009, 8.577], [8.03, 10.182, 7.256], [0.718, 3.767, 9.96], [0.739, 4.261, 4.806], [4.036, 1.848, 10.875], [5.846, 5.646, 9.57], [1.406, 4.906, 1.259], [10.622, 6.349, 1.784], [8.957, 0.131, 4.886], [8.693, 1.987, 2.928], [1.728, 10.708, 10.874], [10.656, 9.33, 4.928], [10.679, 3.732, 2.553], [4.997, 6.049, 7.139], [5.27, 10.005, 7.201], [7.15, 4.265, 0.322], [4.363, 10.332, 0.764], [2.573, 5.464, 3.463], [9.212, 3.442, 8.418], [0.369, 1.47, 3.749], [10.032, 1.987, 0.565], [3.285, 3.455, 5.911], [9.738, 4.346, 0.054], [7.61, 6.94, 1.017], [7.438, 1.799, 0.717], [9.541, 8.0, 6.747], [6.676, 9.963, 4.538], [1.454, 7.876, 0.743], [2.434, 5.394, 7.679], [6.307, 1.497, 4.522], [6.759, 7.428, 6.168], [9.944, 10.486, 0.466], [7.748, 7.409, 3.854], [3.85, 7.69, 8.513], [11.091, 1.026, 9.284], [7.209, 10.621, 2.032], [4.875, 5.324, 1.521], [2.765, 1.078, 8.594], [2.531, 9.687, 4.51], [0.995, 10.251, 2.486], [7.776, 1.744, 7.27], [0.431, 6.399, 9.862], [1.103, 7.187, 6.179], [1.435, 0.493, 5.8], [11.043, 5.028, 7.466], [4.597, 3.253, 3.629], [0.053, 9.894, 7.75], [3.776, 0.741, 5.068], [3.067, 0.966, 2.572], [5.401, 8.374, 2.676], [9.248, 3.183, 5.296], [10.093, 6.107, 4.185], [1.06, 2.541, 7.324], [2.532, 9.98, 7.389], [5.798, 0.618, 9.308], [6.285, 3.733, 5.89], [5.165, 1.574, 7.13], [7.842, 5.375, 6.858], [1.388, 1.863, 0.752], [4.261, 3.623, 8.772], [4.495, 8.405, 5.569]], "Ta": [[8.541, 3.318, 1.246], [6.184, 5.892, 0.249], [1.544, 4.103, 6.543], [7.566, 0.491, 3.726], [1.822, 0.283, 3.873], [1.196, 0.484, 7.622], [8.817, 6.633, 2.515], [8.184, 0.1, 0.268], [4.348, 4.997, 3.277], [9.686, 10.174, 6.403], [8.138, 7.112, 7.681], [0.622, 5.345, 3.159], [4.026, 5.495, 8.768], [10.428, 4.936, 9.218], [0.357, 8.502, 2.126], [6.099, 8.238, 4.426], [5.789, 9.191, 0.976], [3.038, 0.657, 0.711]], "Ti": [[0.157, 0.575, 11.044], [10.845, 7.544, 5.21], [3.585, 10.134, 5.907], [9.376, 1.625, 8.412], [5.253, 8.099, 7.46], [4.714, 2.344, 5.416], [4.345, 1.821, 8.956], [0.362, 3.433, 0.578], [6.459, 0.273, 7.716], [8.05, 3.43, 6.542]]}}, "run_times": ["melt and quench on the learned potential PET-MAD-S 1.6 (with VASP's single points, to correct its pressure), 6 runs (99 to 103 atoms): 7,035 to 10,640 s each on 4 vCPUs (AMD EPYC).", "r²SCAN+rVV10 relaxation in VASP, 6 runs (99 to 103 atoms): 1,015 to 5,071 s each on 16 vCPUs (AMD EPYC, Intel Xeon).", "r²SCAN response to a field in VASP, 4 runs (100 to 103 atoms): 2,098 to 3,649 s each on 16 vCPUs (AMD EPYC).", "r²SCAN+rVV10 force constants in VASP, 4 runs (100 to 103 atoms): 705 to 1,748 s each on 16 vCPUs (AMD EPYC, Intel Xeon).", "r²SCAN+rVV10 elastic constants in VASP, 6 runs (99 to 103 atoms): 1,231 to 2,433 s each on 16 vCPUs (AMD EPYC, Intel Xeon).", "HSE06 levels in VASP, 4 runs (100 to 103 atoms): 398 to 670 s each on 16 vCPUs (AMD EPYC, Intel Xeon).", "r²SCAN optical spectrum in VASP, 4 runs (100 to 103 atoms): 752 to 990 s each on 16 vCPUs (AMD EPYC, Intel Xeon).", "r²SCAN response to a field in VASP (again, by damped steps, as the Born charges had missed their sum rule) (103 atoms): 3,934 s on 16 vCPUs (AMD EPYC)."]}